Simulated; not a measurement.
{"formula": "Mg2Si", "space_group": "P-62m", "property": "relaxed structure and formation energy", "method": {"name": "r²SCAN", "program": "dft", "known_error": "On alloys and other crystals with few anions or none in our tests, it missed measured formation enthalpies by 0.05 eV per atom and volumes by 1.5% on average. Its competing phases and elements may have used any of our builds. Put on one zero, their energies agreed within 0.13 meV per atom in nine of ten, but about one magnetic run in fifty ended in another state."}, "notes": ["A learned potential took the relaxation's first steps, and DFT finished it. No distortion of lower symmetry was looked for, except any that an order of spins or orbitals brings, so the crystal may be unstable against one.", "The hull is built from a list of measured and predicted phases of these elements, in the same method. Most of those were relaxed by a learned potential and then loosely by DFT, which in a few left the potential's cell as it was.", "The states at the Fermi level are averaged over about 0.1 eV.", "A label such as Mg1 counts that element's sites, in the structure's order.", "The formation energy is relative to hcp Mg and diamond Si."], "structure": {"cell": {"a": 7.02, "c": 4.104}, "sites": [["Mg", "3f", 0.4065, 0, 0], ["Mg", "3g", 0.7441, 0, 0.5], ["Si", "1a", 0, 0, 0], ["Si", "2d", "1/3", "2/3", 0.5]], "relaxed_in": "r²SCAN", "before_relaxation": {"source": "a calculated one from the Alexandria database", "space_group": "P-62m", "cell": {"a": 7.09, "c": 4.072}, "sites": [["Mg", "3f", 0.4044, 0, 0], ["Mg", "3g", 0.7432, 0, 0.5], ["Si", "1a", 0, 0, 0], ["Si", "2d", "1/3", "2/3", 0.5]]}}, "values": {"formation_energy_eV_per_atom": -0.108, "energy_above_hull_meV_per_atom": 96, "cohesive_energy_eV_per_atom": 2.8, "band_gap_eV": 0.0, "states_at_fermi_level_per_eV_per_atom": 0.16, "unenhanced_sommerfeld_coefficient_mJ_per_K2_per_mol_of_atoms": 0.37, "density_g_per_cm3": 2.18, "volume_Å3_per_atom": 19.46, "magnetic_order": "none", "dimensions_of_bonding": 3, "is_polar": false, "nearest_neighbours_Å": {"Mg–Si": 2.65}, "neighbours": {"Mg1": "5 Si (1 at 2.85 and 4 at 2.96 Å) and 6 Mg (2 at 3.13 and 4 at 3.23 Å)", "Mg2": "4 Si (2 at 2.65 and 2 at 2.73 Å) and 8 Mg (2 at 3.11, 2 at 3.13 and 4 at 3.23 Å)", "Si1": "9 Mg (6 at 2.73 and 3 at 2.85 Å) [tricapped trigonal prism]", "Si2": "9 Mg (3 at 2.65 and 6 at 2.96 Å) [tricapped trigonal prism]"}, "lowest_mixture_of_other_formulas": [{"formula": "Mg9Si5", "space_group": "P6_3/m", "share_of_atoms": 0.933, "formation_energy_eV_per_atom": -0.127, "structure_is_from": "the Materials Project"}, {"formula": "Mg", "share_of_atoms": 0.067}], "energy_above_that_mixture_meV_per_atom": 10}, "measured": ["Measured on Mg2Si (antifluorite, Fm-3m): band gap 0.78 eV (indirect, extrapolated to 0 K, electrical measurements).", "Measured on Mg2Si (anti-fluorite, Fm-3m): band gap 0.78 eV.", "Measured on Mg2Si (fluorite, Fm-3m): density 1.94 g/cm³ (293 K).", "Measured on Mg2Si (cubic, Fm-3m): density 1.94 g/cm³ (298 K).", "Measured on Mg2Si (Fm-3m): density 2 g/cm³ (300 K, X-ray).", "Measured on Mg2Si (cubic, Fm-3m): formation enthalpy -63.59 kJ/mol.", "Measured on Mg2Si (cubic, Fm-3m): formation enthalpy -63.59 kJ/mol, or -0.2197 eV/atom.", "Measured on Mg2Si (Fm-3m): formation enthalpy -0.23 eV/atom.", "Measured on Mg2Si (Fm-3m): volume 21.22 Å³/atom (diffraction)."], "notes_on_the_results": {"notes": ["The crystal lies 96 meV per atom above another structure of this formula, a measured one (COD 1537740) in space group Fm-3m. That structure has a formation energy of −0.204 eV per atom and 21.2 Å³ per atom, and is listed with 3 atoms in its primitive cell. On its own mesh of k-points, that structure's gap is 0.5 eV in r²SCAN (a full calculation, which looks between those k-points, may find it up to 1 eV narrower, or closed).", "No moments survive from a start with parallel spins.", "Its electrons could fill whole bands, but these overlap the next by at least 1.50 eV."]}, "run_times": {"relaxation_and_ground_state": ["The learned potential PET-MAD, first guess at the structure, which DFT may not use (9 atoms): 12 s on 4 vCPUs (AMD EPYC).", "r²SCAN single point, 4 runs (9 atoms): from 7 s (225 k-points, light settings) to 19 s (96 k-points, spin-polarised) on 4 vCPUs (Intel Xeon), summing to 56 s.", "r²SCAN relaxation (9 atoms, 243 k-points, 5 steps): 16 s on 4 vCPUs (Intel Xeon).", "r²SCAN single point with band energies (9 atoms, 360 k-points, bands at 134 k-points): 9 s on 16 vCPUs (Intel Xeon).", "Together these used 8.0 vCPU-minutes."]}}